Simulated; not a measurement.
{"formula": "Cs2CaCl3F", "space_group": "Immm", "property": "band gap", "method": {"name": "HSE06, without phonons or spin–orbit coupling, but for the values that name the coupling", "program": "dft"}, "notes": ["Coordinates of k are in the reciprocal axes of the conventional cell."], "structure": {"cell": {"a": 4.43, "b": 5.454, "c": 17.695}, "sites": [["Cs", "4i", 0, 0, 0.3515], ["Ca", "2a", 0, 0, 0], ["Cl", "2d", 0.5, 0, 0.5], ["Cl", "4i", 0, 0, 0.1567], ["F", "2b", 0, 0.5, 0.5]], "relaxed_in": "r²SCAN+rVV10", "starting_structure": "a calculated one from the Alexandria database"}, "values": {"band_gap_eV": 6.8, "gap_type": "direct", "valence_top_at": "Γ", "conduction_bottom_at": "Γ", "least_direct_gap_eV": 6.8, "band_gap_with_spin_orbit_eV": 6.77}, "ground_state": {"method": "r²SCAN+rVV10", "program": "dft", "energy_above_hull_meV_per_atom": 42, "band_gap_eV": 6.02, "magnetic_order": "none"}, "notes_on_the_results": {"notes": ["The valence bands are as high at the zone-boundary point k = (0, 0, 1), to within 0.01 eV.", "The gap with spin–orbit coupling is HSE06's, less the 0.03 eV that the coupling takes from the gap in r²SCAN on this structure."], "on_the_method": {"known_error": "In our tests on 19 halides to which it gave over 6 eV, HSE06 was 2 eV narrower than the measured gap on average."}}, "run_times": {"this_property": ["HSE06 single point with band energies (7 atoms, 40 k-points, bands at 4 k-points): 10 s on 16 vCPUs (Intel Xeon).", "r²SCAN single point, 2 runs (7 atoms): 8 s (48 k-points) and 16 s (240 k-points) on 4 vCPUs (Intel Xeon).", "r²SCAN single point with band energies, 2 runs (7 atoms, 48 k-points): 5 s (bands at 9 k-points) and 8 s (bands at 59 k-points) on 4 vCPUs (Intel Xeon).", "r²SCAN+SOC single point with band energies (7 atoms, 48 k-points, with a search for the band edges over many further k-points): 11 s on 16 vCPUs (Intel Xeon).", "Together these used 8.1 vCPU-minutes.", "Of these, the runs added for a study of the band edges with spin–orbit coupling (methods run: r²SCAN, r²SCAN+SOC) used 5.4 vCPU-minutes.", "A calculation may also rest on runs that weren't added for it."]}}